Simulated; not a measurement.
{"formula": "SrCrO4", "space_group": "P2_1/c", "property": "infrared spectrum", "method": {"name": "r²SCAN, from the harmonic vibrations at Γ and the Born charges", "program": "dft", "known_error": "In our tests of r²SCAN on 200 measured infrared and Raman lines of 41 crystals, half of the frequencies were within 1.6% and nine in ten within 7%, soft ones worst, but no intensity was compared with a measurement."}, "notes": ["By symmetry, the optical modes are 18Ag + 18Bg, seen in Raman spectra alone; and 17Au + 16Bu, seen in infrared spectra alone.", "Only a few kinds of bond are examined in naming a mode's motion, so it may also stretch others.", "The lines are at their harmonic, transverse frequencies. Stability away from Γ wasn't calculated. Intensities are areas, averaged over directions and for a mole of the formula as it's written. A relative one has the largest as 100, and is null where symmetry forbids the line. Brackets give the direction of the field that is absorbed. Only the main shares of the kinetic energy are given.", "The remaining notes are on the crystal's structure and ground state.", "In a chromate or an alkali metal's vanadate, the gap in r²SCAN can be too wide, as four were by 15 to 23% in our tests."], "caution": "Some of these results are doubtful; see the notes after them.", "values": {"infrared_active_lines": 33, "strongest_line_cm-1": 925, "its_intensity_km_per_mol": 766, "total_intensity_km_per_mol": 3122, "highest_polar_longitudinal_frequency_cm-1": 1016, "lines": [{"frequency_cm-1": 61, "symmetry": "Bg", "relative_intensity": null, "raman_active": true, "kinetic_energy": "Sr 62%, O 29%"}, {"frequency_cm-1": 68, "symmetry": "Ag", "relative_intensity": null, "raman_active": true, "kinetic_energy": "Sr 60%, O 26%"}, {"frequency_cm-1": 77, "symmetry": "Au (∥ b)", "relative_intensity": 0, "raman_active": false, "kinetic_energy": "Sr 57%, O 28%, Cr 15%"}, {"frequency_cm-1": 79, "symmetry": "Ag", "relative_intensity": null, "raman_active": true, "kinetic_energy": "Sr 46%, O 31%, Cr 23%"}, {"frequency_cm-1": 86, "symmetry": "Bu (⊥ b)", "relative_intensity": 2, "raman_active": false, "kinetic_energy": "Sr 53%, O 33%"}, {"frequency_cm-1": 95, "symmetry": "Ag", "relative_intensity": null, "raman_active": true, "kinetic_energy": "O 43%, Sr 37%, Cr 20%"}, {"frequency_cm-1": 96, "symmetry": "Bg", "relative_intensity": null, "raman_active": true, "kinetic_energy": "O 66%, Cr 18%, Sr 17%"}, {"frequency_cm-1": 104, "symmetry": "Au (∥ b)", "relative_intensity": 0, "raman_active": false, "kinetic_energy": "Sr 69%, O 17%"}, {"frequency_cm-1": 109, "symmetry": "Au (∥ b)", "relative_intensity": 0, "raman_active": false, "kinetic_energy": "O 67%, Sr 24%"}, {"frequency_cm-1": 109, "symmetry": "Bg", "relative_intensity": null, "raman_active": true, "kinetic_energy": "Sr 71%, O 24%"}, {"frequency_cm-1": 114, "symmetry": "Ag", "relative_intensity": null, "raman_active": true, "kinetic_energy": "O 55%, Sr 41%"}, {"frequency_cm-1": 118, "symmetry": "Bg", "relative_intensity": null, "raman_active": true, "kinetic_energy": "Sr 59%, O 21%, Cr 20%"}, {"frequency_cm-1": 119, "symmetry": "Bu (⊥ b)", "relative_intensity": 9, "raman_active": false, "kinetic_energy": "O 55%, Sr 32%"}, {"frequency_cm-1": 124, "symmetry": "Bg", "relative_intensity": null, "raman_active": true, "kinetic_energy": "O 84%", "motion": "turns CrO₄ groups"}, {"frequency_cm-1": 127, "symmetry": "Ag", "relative_intensity": null, "raman_active": true, "kinetic_energy": "Sr 49%, O 35%, Cr 16%"}, {"frequency_cm-1": 134, "symmetry": "Ag", "relative_intensity": null, "raman_active": true, "kinetic_energy": "O 38%, Cr 33%, Sr 29%", "motion": "shifts CrO₄ groups"}, {"frequency_cm-1": 134, "symmetry": "Bu (⊥ b)", "relative_intensity": 3, "raman_active": false, "kinetic_energy": "O 77%", "motion": "turns CrO₄ groups"}, {"frequency_cm-1": 137, "symmetry": "Au (∥ b)", "relative_intensity": 3, "raman_active": false, "kinetic_energy": "O 43%, Sr 31%, Cr 26%", "motion": "shifts CrO₄ groups"}, {"frequency_cm-1": 145, "symmetry": "Au (∥ b)", "relative_intensity": 12, "raman_active": false, "kinetic_energy": "O 49%, Sr 35%, Cr 16%"}, {"frequency_cm-1": 151, "symmetry": "Bu (⊥ b)", "relative_intensity": 19, "raman_active": false, "kinetic_energy": "Sr 55%, O 35%"}, {"frequency_cm-1": 157, "symmetry": "Bu (⊥ b)", "relative_intensity": 5, "raman_active": false, "kinetic_energy": "O 37%, Sr 37%, Cr 26%"}, {"frequency_cm-1": 160, "symmetry": "Bg", "relative_intensity": null, "raman_active": true, "kinetic_energy": "O 47%, Cr 33%, Sr 20%", "motion": "shifts CrO₄ groups"}, {"frequency_cm-1": 163, "symmetry": "Ag", "relative_intensity": null, "raman_active": true, "kinetic_energy": "O 76%, Cr 18%", "motion": "turns CrO₄ groups"}, {"frequency_cm-1": 165, "symmetry": "Au (∥ b)", "relative_intensity": 0, "raman_active": false, "kinetic_energy": "O 82%", "motion": "turns CrO₄ groups"}, {"frequency_cm-1": 179, "symmetry": "Bg", "relative_intensity": null, "raman_active": true, "kinetic_energy": "O 48%, Sr 30%, Cr 23%"}, {"frequency_cm-1": 187, "symmetry": "Bg", "relative_intensity": null, "raman_active": true, "kinetic_energy": "O 64%, Cr 20%, Sr 16%"}, {"frequency_cm-1": 190, "symmetry": "Bu (⊥ b)", "relative_intensity": 5, "raman_active": false, "kinetic_energy": "O 79%, Sr 18%", "motion": "turns CrO₄ groups"}, {"frequency_cm-1": 195, "symmetry": "Au (∥ b)", "relative_intensity": 2, "raman_active": false, "kinetic_energy": "O 78%", "motion": "turns CrO₄ groups"}, {"frequency_cm-1": 197, "symmetry": "Bg", "relative_intensity": null, "raman_active": true, "kinetic_energy": "O 74%", "motion": "turns CrO₄ groups"}, {"frequency_cm-1": 197, "symmetry": "Ag", "relative_intensity": null, "raman_active": true, "kinetic_energy": "O 66%, Sr 22%"}, {"frequency_cm-1": 204, "symmetry": "Ag", "relative_intensity": null, "raman_active": true, "kinetic_energy": "O 92%", "motion": "turns CrO₄ groups"}, {"frequency_cm-1": 205, "symmetry": "Au (∥ b)", "relative_intensity": 1, "raman_active": false, "kinetic_energy": "O 67%, Cr 17%, Sr 16%"}, {"frequency_cm-1": 216, "symmetry": "Bu (⊥ b)", "relative_intensity": 4, "raman_active": false, "kinetic_energy": "O 84%", "motion": "turns CrO₄ groups"}, {"frequency_cm-1": 340, "symmetry": "Bu (⊥ b)", "relative_intensity": 0, "raman_active": false, "kinetic_energy": "O 97%", "motion": "bends CrO₄ groups"}, {"frequency_cm-1": 349, "symmetry": "Au (∥ b)", "relative_intensity": 0, "raman_active": false, "kinetic_energy": "O 91%", "motion": "bends CrO₄ groups"}, {"frequency_cm-1": 350, "symmetry": "Bg", "relative_intensity": null, "raman_active": true, "kinetic_energy": "O 97%", "motion": "bends CrO₄ groups"}, {"frequency_cm-1": 358, "symmetry": "Au (∥ b)", "relative_intensity": 0, "raman_active": false, "kinetic_energy": "O 84%, Cr 15%", "motion": "bends CrO₄ groups"}, {"frequency_cm-1": 361, "symmetry": "Ag", "relative_intensity": null, "raman_active": true, "kinetic_energy": "O 98%", "motion": "bends CrO₄ groups"}, {"frequency_cm-1": 368, "symmetry": "Bg", "relative_intensity": null, "raman_active": true, "kinetic_energy": "O 87%", "motion": "bends CrO₄ groups"}, {"frequency_cm-1": 379, "symmetry": "Ag", "relative_intensity": null, "raman_active": true, "kinetic_energy": "O 81%, Cr 19%", "motion": "bends CrO₄ groups"}, {"frequency_cm-1": 382, "symmetry": "Ag", "relative_intensity": null, "raman_active": true, "kinetic_energy": "O 99%", "motion": "bends CrO₄ groups"}, {"frequency_cm-1": 386, "symmetry": "Bu (⊥ b)", "relative_intensity": 0, "raman_active": false, "kinetic_energy": "O 92%", "motion": "bends CrO₄ groups"}, {"frequency_cm-1": 392, "symmetry": "Au (∥ b)", "relative_intensity": 0, "raman_active": false, "kinetic_energy": "O 96%", "motion": "bends CrO₄ groups"}, {"frequency_cm-1": 399, "symmetry": "Au (∥ b)", "relative_intensity": 0, "raman_active": false, "kinetic_energy": "O 89%", "motion": "bends CrO₄ groups"}, {"frequency_cm-1": 404, "symmetry": "Bu (⊥ b)", "relative_intensity": 0, "raman_active": false, "kinetic_energy": "O 84%, Cr 16%", "motion": "bends CrO₄ groups"}, {"frequency_cm-1": 406, "symmetry": "Bg", "relative_intensity": null, "raman_active": true, "kinetic_energy": "O 95%", "motion": "bends CrO₄ groups"}, {"frequency_cm-1": 413, "symmetry": "Ag", "relative_intensity": null, "raman_active": true, "kinetic_energy": "O 82%, Cr 18%", "motion": "bends CrO₄ groups"}, {"frequency_cm-1": 415, "symmetry": "Bu (⊥ b)", "relative_intensity": 4, "raman_active": false, "kinetic_energy": "O 88%", "motion": "bends CrO₄ groups"}, {"frequency_cm-1": 419, "symmetry": "Bg", "relative_intensity": null, "raman_active": true, "kinetic_energy": "O 84%, Cr 16%", "motion": "bends CrO₄ groups"}, {"frequency_cm-1": 443, "symmetry": "Bg", "relative_intensity": null, "raman_active": true, "kinetic_energy": "O 81%, Cr 19%", "motion": "bends CrO₄ groups"}, {"frequency_cm-1": 444, "symmetry": "Bu (⊥ b)", "relative_intensity": 3, "raman_active": false, "kinetic_energy": "O 76%, Cr 23%", "motion": "bends CrO₄ groups"}, {"frequency_cm-1": 449, "symmetry": "Ag", "relative_intensity": null, "raman_active": true, "kinetic_energy": "O 78%, Cr 21%", "motion": "bends CrO₄ groups"}, {"frequency_cm-1": 462, "symmetry": "Au (∥ b)", "relative_intensity": 0, "raman_active": false, "kinetic_energy": "O 80%, Cr 20%", "motion": "bends CrO₄ groups"}, {"frequency_cm-1": 886, "symmetry": "Bu (⊥ b)", "relative_intensity": 52, "raman_active": false, "kinetic_energy": "O 70%, Cr 30%", "motion": "stretches Cr–O antisymmetrically"}, {"frequency_cm-1": 889, "symmetry": "Au (∥ b)", "relative_intensity": 91, "raman_active": false, "kinetic_energy": "O 70%, Cr 30%", "motion": "stretches Cr–O antisymmetrically"}, {"frequency_cm-1": 900, "symmetry": "Ag", "relative_intensity": null, "raman_active": true, "kinetic_energy": "O 67%, Cr 33%", "motion": "stretches Cr–O antisymmetrically"}, {"frequency_cm-1": 912, "symmetry": "Bg", "relative_intensity": null, "raman_active": true, "kinetic_energy": "O 91%", "motion": "stretches Cr–O"}, {"frequency_cm-1": 914, "symmetry": "Ag", "relative_intensity": null, "raman_active": true, "kinetic_energy": "O 82%, Cr 18%", "motion": "stretches Cr–O"}, {"frequency_cm-1": 921, "symmetry": "Au (∥ b)", "relative_intensity": 17, "raman_active": false, "kinetic_energy": "O 94%", "motion": "stretches Cr–O"}, {"frequency_cm-1": 923, "symmetry": "Bu (⊥ b)", "relative_intensity": 2, "raman_active": false, "kinetic_energy": "O 95%", "motion": "stretches Cr–O"}, {"frequency_cm-1": 925, "symmetry": "Bu (⊥ b)", "relative_intensity": 100, "raman_active": false, "kinetic_energy": "O 67%, Cr 33%", "motion": "stretches Cr–O antisymmetrically"}, {"frequency_cm-1": 926, "symmetry": "Ag", "relative_intensity": null, "raman_active": true, "kinetic_energy": "O 69%, Cr 31%", "motion": "stretches Cr–O antisymmetrically"}, {"frequency_cm-1": 934, "symmetry": "Bg", "relative_intensity": null, "raman_active": true, "kinetic_energy": "O 69%, Cr 31%", "motion": "stretches Cr–O antisymmetrically"}, {"frequency_cm-1": 937, "symmetry": "Ag", "relative_intensity": null, "raman_active": true, "kinetic_energy": "O 81%, Cr 19%", "motion": "stretches Cr–O"}, {"frequency_cm-1": 939, "symmetry": "Au (∥ b)", "relative_intensity": 5, "raman_active": false, "kinetic_energy": "O 67%, Cr 33%", "motion": "stretches Cr–O antisymmetrically"}, {"frequency_cm-1": 956, "symmetry": "Bu (⊥ b)", "relative_intensity": 64, "raman_active": false, "kinetic_energy": "O 68%, Cr 32%", "motion": "stretches Cr–O antisymmetrically"}, {"frequency_cm-1": 959, "symmetry": "Bg", "relative_intensity": null, "raman_active": true, "kinetic_energy": "O 71%, Cr 29%", "motion": "stretches Cr–O antisymmetrically"}, {"frequency_cm-1": 965, "symmetry": "Au (∥ b)", "relative_intensity": 0, "raman_active": false, "kinetic_energy": "O 68%, Cr 31%", "motion": "stretches Cr–O antisymmetrically"}, {"frequency_cm-1": 973, "symmetry": "Bg", "relative_intensity": null, "raman_active": true, "kinetic_energy": "O 69%, Cr 31%", "motion": "stretches Cr–O antisymmetrically"}]}, "structure": {"cell": {"a": 6.734, "b": 7.392, "c": 8.595, "beta": 126.57}, "sites": [["Sr", "4e", 0.1709, 0.1578, 0.2731], ["Cr", "4e", 0.3119, 0.6652, 0.1971], ["O", "4e", 0.1199, 0.6618, 0.6197], ["O", "4e", 0.2003, 0.5046, 0.2568], ["O", "4e", 0.33, 0.6019, 0.0238], ["O", "4e", 0.4071, 0.2202, 0.1217]], "relaxed_in": "r²SCAN", "starting_structure": "a measured one from the Crystallography Open Database"}, "ground_state": {"method": "r²SCAN", "program": "dft", "energy_above_hull_meV_per_atom": 0, "magnetic_order": "none"}, "notes_on_the_results": {"notes": ["The second strongest line, at 889 cm⁻¹, is 91% as strong as the strongest, so a small error could make them change places.", "The Born charges, as means over directions and each element's atoms, are 2.82 for Sr, 3.07 for Cr and −1.47 for O. A line's dipole needn't follow from the mean Born charges, since their principal values run from −2.98 to −0.57 for O."]}, "run_times": {"this_property": ["r²SCAN DFPT Γ-point phonons, permittivity and Born charges with their ground state (24 atoms, 36 k-points, further k-points of its own for the field's response): 3.1 min on 16 vCPUs (AMD EPYC)."]}}